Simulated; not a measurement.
{"formula": "Pu7SiCl12", "space_group": "R-3", "property": "a calculation that gave no result", "of": {"calculation": "the spins' linear response", "settings": {"transition": "Curie", "functional": "r2SCAN"}}, "method": {"name": "the spins' linear response, for the crystal as relaxed in r²SCAN+U (U = 1 eV on Pu)", "program": "dft"}, "notes": ["The remaining notes are on the crystal's structure and ground state.", "The ground state's moments on plutonium are the spins alone, without the orbital moments that spin–orbit coupling brings. The real moments on plutonium, and their order, may be quite different, and in many such metals they vanish.", "r²SCAN+U can choose the wrong magnetic order, or give one to a crystal that really has none."], "caution": "The crystal's structure or ground state is in some doubt; see the notes after the results.", "structure": {"cell": {"a": 14.78, "c": 10.304}, "sites": [["Pu", "3a", 0, 0, 0], ["Pu", "18f", 0.0357, 0.1736, 0.3417], ["Si", "3b", 0, 0, 0.5], ["Cl", "18f", 0.0257, 0.5771, 0.1575], ["Cl", "18f", 0.0357, 0.1662, 0.8268]], "relaxed_in": "r²SCAN+U (U = 1 eV on Pu)", "starting_structure": "a calculated one from the Alexandria database"}, "ground_state": {"method": "r²SCAN+U", "program": "dft", "energy_above_hull_meV_per_atom": 0, "magnetic_order": "ferromagnetic"}, "notes_on_the_results": {"notes": ["The calculation in r²SCAN gave no ordering temperature. The response leaves out the U with which the crystal was relaxed. In this calculation the order doesn't hold, since some of its spins turn over or die, so there are no values.", "The remaining notes are on the crystal's structure and ground state.", "The lowest calculated mixture of competing phases rests on the fitted energy of Pu, with which that metal's compounds can be off by 1 eV for each of its atoms. Alloys and other metal-rich compounds of Pu are left out in r²SCAN+U, and one of them might lower the mixture.", "The crystal comes out as a metal with its U, which suits insulators: a U favours moments, and an order of charges or orbitals that would open a gap can be missed.", "Spin–orbit coupling takes the ground state's density of states at the Fermi level from 0.61 to 0.38 per eV per atom. So large a change may come from a sharp peak, and is then unreliable."]}, "run_times": {"this_calculation": ["r²SCAN single point (20 atoms, 3×3×3 k-mesh, spin-polarised, light settings): 2.8 min on 16 vCPUs (Intel Xeon)."]}}